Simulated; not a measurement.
{"formula": "InPaSe3", "space_group": "Cmcm", "property": "orbital make-up of the electronic states", "method": {"name": "r²SCAN+rVV10, with Löwdin's projections of the states", "program": "our DFT code", "known_error": "In our tests on 61 crystals, our DFT code and VASP agreed within 0.05 eV on a centre and 1 point on a share nine times in ten, but another choice of orbitals often changes a share by 10 to 60% of itself, and typically moves a centre by 0.1 eV, or by 0.3 for an early metal's d and 0.7 for a metal's p."}, "notes": ["Our DFT code projects the states on free atoms' orbitals, made orthogonal by Löwdin's method, and our own script averages over energy, so counts and shares are approximate.", "A shell's centre is the mean energy of the middle 80% of its filled states, over all its element's atoms, and its marks are the means around their 10% and 90% points. Its count includes its share of the bonds, so a formally empty shell has one too.", "Energies are from the valence-band top, and states are counted down to −12 eV, or −17 for In 5s, In 5p, Pa 6d and Se 4p. A shell may have gaps between its marks, so its centre is a mean and needn't be a level. Weight in a distant band can pull a mark far out, and the centre too.", "In reality the 5f states of Pa are much changed by spin–orbit coupling and by correlation, which are left out, so their figures are only a rough guide.", "The shares of the highest filled and the lowest empty state are means over any states that are degenerate with them. Those within 0.3 eV can differ, since a flatter band nearby can outweigh that state.", "The rest of the states lies in shells that aren't named, such as most elements' outer s, or in no orbital, as between the atoms. Most metals' empty p shells aren't projected on, so their neighbours' counts and shares take in part of that weight.", "The d shell of Pa is wide enough to take in part of the neighbours' states, so its weight in the filled states can be too high.", "These states are calculated without spin–orbit coupling, which would split In 5p and Se 4p.", "The remaining notes are on the crystal's structure and ground state.", "Few compounds of Pa have been made, so a missing competing phase is likelier than usual.", "With spin–orbit coupling a gap in r²SCAN+rVV10 is usually too narrow, so it needn't be nearer the real one than the gap without."], "caution": "The crystal's structure or ground state is in some doubt; see the notes after the results.", "values": {"filled_shells": {"In 5s": {"electrons_per_atom": 1.8, "centre_eV": -2.61, "lower_mark_eV": -4.8, "upper_mark_eV": -0.3}, "In 5p": {"electrons_per_atom": 1.0, "centre_eV": null, "lower_mark_eV": null, "upper_mark_eV": -1.2}, "Pa 6d": {"electrons_per_atom": 2.7, "centre_eV": null, "lower_mark_eV": null, "upper_mark_eV": -1.4}, "Pa 5f": {"electrons_per_atom": 1.6, "centre_eV": -1.52, "lower_mark_eV": -2.9, "upper_mark_eV": -0.4}, "Se 4p": {"electrons_per_atom": 4.3, "centre_eV": -2.26, "lower_mark_eV": -4.0, "upper_mark_eV": -1.0}}, "shares_within_0.3_eV_of_the_valence_band_top_percent": {"Se 4p": 37, "In 5s": 33, "Pa 5f": 19, "Pa 6d": 4, "In 5p": 3, "the rest": 3}, "shares_within_0.3_eV_of_the_conduction_band_bottom_percent": {"Pa 5f": 94, "Pa 6d": 3, "Se 4p": 2, "In 5p": 1, "the rest": 1}, "shares_of_the_highest_filled_state_percent": {"Pa 5f": 38, "In 5s": 29, "Se 4p": 25, "In 5p": 5, "the rest": 3}, "shares_of_the_lowest_empty_state_percent": {"Pa 5f": 95, "In 5p": 3, "Se 4p": 1, "the rest": 1}}, "structure": {"cell": {"a": 4.138, "b": 13.549, "c": 10.61}, "sites": [["In", "4c", 0, 0.2766, 0.25], ["Pa", "4a", 0, 0, 0], ["Se", "4c", 0, 0.9386, 0.25], ["Se", "8f", 0, 0.369, 0.5444]], "relaxed_in": "r²SCAN+rVV10", "starting_structure": "a calculated one from the Alexandria database"}, "ground_state": {"method": "r²SCAN+rVV10", "program": "our DFT code", "energy_above_hull_meV_per_atom": 96, "magnetic_order": "none"}, "notes_on_the_results": {"notes": ["Part of In 5p lies far down, among the s bands, which pull its lower mark down to −12.3 eV, and can pull its centre too, which comes out at −3.93 eV, so neither is given as a value.", "Part of Pa 6d lies far down, among the s bands, which pull its lower mark down to −12.4 eV, and can pull its centre too, which comes out at −4.17 eV, so neither is given as a value.", "The remaining notes are on the crystal's structure and ground state.", "At its size, the gap in r²SCAN+rVV10 is typically 20 to 40% too narrow, by our tests, and can be under half the real one."]}, "run_times": {"this_property": ["Our DFT code, r²SCAN+rVV10 single point with density of states (10 atoms, 192 k-points, 1,176-point k-mesh for the density of states): 73 s on 16 vCPUs (Intel Xeon)."]}}